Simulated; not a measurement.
{"formula": "KPd2P2", "space_group": "C2/m", "property": "optical response and colour of a metal", "method": {"name": "r²SCAN", "program": "dft", "known_error": "In our tests on 21 metals, its reflectance near 633 nm missed the measured one by 4 percentage points in the median, but by 19 to 28 in copper, TiN and AuAl₂, and in an earlier test by 38 in VN."}, "notes": ["The spectrum is that of independent particles, without local fields or spin–orbit coupling. The free electrons' damping isn't calculated, but taken as 0.1 eV. The transitions between bands are smeared by 0.1 eV, and their lifetimes, which would smooth peaks and dips, are left out.", "A reflectance is a flat surface's at normal incidence, and the colour is that of its mirror reflection in daylight. They and ε are means over polarisations. The film is free-standing and has that mean ε, and the sunlight is AM1.5G. The sphere is far smaller than the wavelength, and a value for a range is a mean over photon energy.", "The lowest plasmon is taken as the first energy at which ε₁ rises through zero with an ε₂ under 2, or under 5 if that zero is sharp. The strongest peak of energy loss can lie far higher. Over 8 eV ε₁ often grazes zero, so the plasmon can be many eV wide, and another zero could have counted. Its energy hasn't been tested against measurement."], "values": {"unscreened_plasma_energy_of_free_electrons_eV": 3.46, "least_unscreened_plasma_energy_over_polarisations_eV": 0.51, "polarisation_of_plasmon_and_onset": "in the direction in which the crystal conducts best", "lowest_plasmon_eV": 13.86, "interband_onset_eV": 0.69, "reflectance_percent": {"450 nm": 41, "550 nm": 41, "633 nm": 36, "650 nm": 34}, "permittivity_at_633_nm": {"ε1": 12, "ε2": 10}, "interband_ε2": {"0.5 eV": 0.58, "0.75 eV": 2.2, "1 eV": 5.1, "1.25 eV": 4.3, "1.5 eV": 3.6, "2 eV": 11, "3 eV": 6.6, "5 eV": 4.6}, "colour_CIELAB": {"L*": 70, "a*": -3, "b*": -1, "C*": 3}, "sunlight_absorbed_by_an_opaque_piece_percent": 63, "daylight_through_a_10_nm_film_percent": 34, "width_of_hyperbolic_range_eV": 0.78, "absorption_of_a_small_sphere_in_water_um2_per_um3": {"400 to 700 nm": 14, "700 to 1350 nm": 7.2}, "mean_interband_ε2_from_800_to_2500_nm": 3.5}, "structure": {"cell": {"a": 5.428, "b": 7.006, "c": 6.35, "beta": 111.46}, "sites": [["K", "2a", 0, 0, 0], ["Pd", "4h", 0, 0.1948, 0.5], ["P", "4i", 0.3842, 0, 0.6264]], "relaxed_in": "r²SCAN", "starting_structure": "a calculated one from the Alexandria database"}, "ground_state": {"method": "r²SCAN", "program": "dft", "energy_above_hull_meV_per_atom": 1, "magnetic_order": "none"}, "notes_on_the_results": {"notes": ["The free electrons' plasma energy is 3.46 eV (4.7 along a, 3.6 along b and 0.5 perpendicular to the ab plane). The plasmon is given for light polarised in the direction in which the crystal conducts best. That polarisation's ε₁ first rises through zero at 1.32 eV, but with an ε₂ of 4.4 that is too damped to count as a plasmon. With such a loss a zero counts only if its width is under a fifth of its energy, and this one's width is 0.33 eV. The lowest zero that is sharp, or has little loss, is the plasmon at 13.86 eV.", "Up to 8 eV, the mean ε₂ of the transitions between bands has local peaks of 5.2 at 1.1 eV and 13 at 2.2 eV. For light polarised in the direction in which the crystal conducts best, the ε₂ of the transitions between bands first reaches 1 at 0.69 eV. A clear window, in which it stays under 1 just above the plasmon, is looked for only where the plasmon lies under 5 eV.", "At 633 nm, by axis, ε is 7.0 + 1.8i perpendicular to the ab plane, 14 + 11i along b and 15 + 17i along a. Depending on the polarisation, the reflectance runs from 21 to 46%, a contrast of 25 points.", "Between 0.5 and 5 eV, a small sphere of it in water absorbs with its most prominent peak at 1.23 eV, where its cross-section for each volume is 12 μm² per μm³ and ε is −2.2 + 5.0i for the polarisation that absorbs most. By 5 eV that cross-section has risen further, to 56. The sphere's plasmon needs ε₁ near −3.5 and a small ε₂.", "From 0.3 eV, the lowest energy that is looked at, to 1.08 eV the crystal is hyperbolic: ε₁ is negative for one polarisation and positive for another, and in both larger in size than ε₂. The loss matters least at 0.60 eV, where ε is −47 + 11i along a and 5.8 + 0.28i perpendicular to the ab plane. Its upper end is set by the negative ε₁, and just beyond it ε is −5.8 + 5.9i along a."]}, "run_times": {"this_property": ["r²SCAN single point with independent-particle optics (5 atoms, 504 k-points, 252-point k-mesh for the optics, 72 bands, k·p interpolation between the k-points): 27 s on 4 vCPUs (AMD EPYC)."]}}